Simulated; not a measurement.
{"formula": "As2S3", "space_group": "P2_1/c", "property": "relaxed structure and ground state", "method": {"name": "vdW-DF-cx", "program": "VASP 6.6.1", "in_general": "The crystal is relaxed with density functional theory in VASP, a plane-wave PAW code, using vdW-DF-cx, a nonlocal van der Waals functional, with spin. DFT starts from a learned potential's guess (PET-MAD or PET-OMat) where that lies near the starting structure, and from the starting structure too where the guess goes far. A few collinear magnetic orders are tried wherever a moment survives, and the relaxation keeps the starting symmetry unless such an order lowers it. All this is at 0 K, for perfectly ordered crystals, without zero-point energy, spin–orbit coupling or a Hubbard U. VASP gives the energies, forces and stresses, and our own optimiser moves the atoms and the cell, with the stress corrected for the finite cutoff."}, "structure": {"cell": {"a": 4.043, "b": 9.416, "c": 12.214, "beta": 108.89}, "sites": [["As", "4e", 0.1145, 0.3086, 0.2376], ["As", "4e", 0.3864, 0.1762, 0.0121], ["S", "4e", 0.0735, 0.7028, 0.1206], ["S", "4e", 0.1618, 0.0946, 0.1536], ["S", "4e", 0.3932, 0.617, 0.8994]], "relaxed_in": "vdW-DF-cx", "starting_structure": "a measured one from the Crystallography Open Database", "before_relaxation": {"space_group": "P2_1/c", "cell": {"a": 4.256, "b": 9.577, "c": 12.191, "beta": 109.75}, "sites": [["As", "4e", 0.098, 0.3083, 0.2353], ["As", "4e", 0.374, 0.1788, 0.0132], ["S", "4e", 0.0634, 0.7065, 0.1223], ["S", "4e", 0.1627, 0.1028, 0.1526], ["S", "4e", 0.3934, 0.6213, 0.9015]]}}, "values": {"volume_Å3_per_atom": 22.0, "density_g_per_cm3": 3.71, "formation_energy_eV_per_atom": -0.158, "band_gap_eV": 1.5, "least_direct_gap_eV": 1.76, "magnetic_order": "none"}, "measured": ["Measured at an unlisted temperature: a = 4.256 Å, b = 9.577 Å, c = 12.191 Å and β = 109.75° (Mullen and Nowacki, Zeitschrift für Kristallographie 136, 48, 1972; COD 9008211). The relaxed volume is 5.9% smaller. In the measured cell, the relaxed fractional coordinates put every atom within 0.08 Å of its measured place."], "notes_on_the_results": {"notes": ["Relaxed As₂S₃: space group P2_1/c, 20 atoms in the primitive cell, 22.00 Å³ per atom, 3.71 g/cm³", "Neighbours: As1 has 3 S (2 at 2.30 and 1 at 2.33 Å) [AsS₃ trigonal pyramid]. As2 has 3 S (1 at 2.26 and 2 at 2.33 Å) [AsS₃ trigonal pyramid]. S1 has 2 As at 2.33 Å (86° apart). S2 has 2 As at 2.30 and 2.33 Å (99° apart). S3 has 2 As at 2.26 and 2.30 Å (102° apart).", "The strongest bonds, judged by their lengths, form layers, and the shortest contact between those is S–S at 3.20 Å.", "DFT ends in this structure both from the starting structure and from a learned potential's guess.", "Formation energy: −0.158 eV per atom, from grey As (space group R-3m) and orthorhombic S₈ (space group Fddd).", "Magnetism: no moments survive from a start with parallel spins.", "Band gap (vdW-DF-cx): 1.50 eV, indirect, from a point near k = (0.37, 0, −0.01) to a point near k = (0.07, 0.28, −0.32). The least direct gap is 1.76 eV, at a point near k = (0.25, 0.32, −0.27). Here k is in the reciprocal axes of the conventional cell."]}, "run_times": {"this_calculation": ["VASP, vdW-DF-cx single point, 2 runs (20 atoms, spin-polarised, light settings): 63 s (12 k-points) and 82 s (8 k-points) on 32 vCPUs (AMD EPYC).", "The learned potential PET-OMat, finite-difference Hessian to precondition DFT's relaxation, 4 runs (20 atoms): 9 to 11 s each on 4 vCPUs (AMD EPYC), summing to 40 s.", "VASP, vdW-DF-cx relaxation, 4 runs (20 atoms): from 3.4 min (48 k-points, 3 steps) to 8.4 min (8 k-points, 10 steps) on 32 vCPUs, summing to 21 min.", "VASP, vdW-DF-cx single point with band energies (20 atoms, 20 k-points, bands at 129 k-points): 4.2 min on 32 vCPUs (Intel Xeon).", "Together these used 15 vCPU-hours."]}}